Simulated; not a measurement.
{"formula": "Ce3Cu4As4O2", "space_group": "I4/mmm", "property": "a calculation that gave no result", "of": {"calculation": "small strains"}, "method": {"name": "small strains, for the crystal as relaxed in r²SCAN", "program": "The DFT code for the ground state"}, "notes": ["The remaining notes are on the crystal's structure and ground state.", "r²SCAN leaves the 4f electron of trivalent Ce at the Fermi level, which can make an insulator a metal. A partly filled 4f shell has several states in r²SCAN, and a calculation can end in one that is up to 0.1 eV per atom above the lowest. r²SCAN binds monovalent Cu in oxides too weakly against divalent Cu and the metal, by about 0.1 eV for each Cu atom in our test against measurement. So it makes Cu₂O unstable against CuO and Cu, though the real one is stable.", "r²SCAN can give a metal moments that are too large, or that the real one lacks, and can choose the wrong order."], "caution": "The crystal's structure or ground state is in some doubt; see the notes after the results.", "structure": {"cell": {"a": 4.016, "c": 27.707}, "sites": [["Ce", "2a", 0, 0, 0], ["Ce", "4e", 0, 0, 0.294], ["Cu", "8g", 0, 0.5, 0.0995], ["As", "4e", 0, 0, 0.1481], ["As", "4e", 0, 0, 0.4527], ["O", "4d", 0, 0.5, 0.25]], "relaxed_in": "r²SCAN", "starting_structure": "a calculated one, made by putting other elements into a structure from the Materials Project or the Crystallography Open Database and relaxing it with the learned potential PET-OMat"}, "ground_state": {"method": "r²SCAN", "program": "dft", "energy_above_hull_meV_per_atom": 13, "magnetic_order": "antiferromagnetic"}, "notes_on_the_results": {"notes": ["A strained cell's electrons did not reach self-consistency.", "The remaining notes are on the crystal's structure and ground state.", "In its magnetic order, a distortion shifts atoms by up to 0.03 Å, which is averaged out in the structure that is given."]}, "run_times": {"this_calculation": ["r²SCAN relaxation in a fixed cell for the elastic constants, 4 runs (26 atoms, 726 k-points, spin-polarised): from 84 min (10 steps) to 2.7 h (11 steps) on 32 vCPUs (Intel Xeon), summing to 7.7 h.", "r²SCAN relaxation in a fixed cell for the elastic constants, with its SCF unconverged, 4 runs (26 atoms, 726 k-points, spin-polarised): 47 min to 1.8 h each on 32 vCPUs (Intel Xeon), summing to 5.3 h.", "Together these used 415 vCPU-hours."]}}